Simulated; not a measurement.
{"formula": "BiZnIn2O6", "space_group": "R3", "property": "refractive index and optical absorption", "method": {"name": "r²SCAN by independent particles, moved to HSE06's gap, without excitons, local fields, phonons or spin–orbit coupling", "program": "dft", "known_error": "We have no test on magnets, and in our tests on 54 other crystals with direct gaps over 1.2 eV, it missed the refractive index measured below the gap by 3% on average."}, "notes": ["The onsets share the error of HSE06's gap. We have no test on such magnets, and in our tests on 44 magnetic insulators of 3d metals HSE06 missed the measured gap by 0.7 eV on average.", "The remaining notes are on the crystal's structure and ground state.", "The gap of an oxide of Zn, Cd, In or tetravalent Sn in r²SCAN is often half the real one.", "r²SCAN can choose the wrong magnetic order, or give one to a crystal that really has none."], "caution": "Some of these results are doubtful; see the notes after them.", "values": {"refractive_index_at_long_wavelengths": 2.64, "electronic_permittivity": 6.94, "refractive_index_at_589_nm": 2.18, "refractive_index_at_589_nm_by_polarisation": {"across c": 2.26, "along c": 2.01}, "birefringence_at_long_wavelengths": 0.344, "birefringence_at_589_nm": 0.382, "abbe_number": null, "onset_of_direct_absorption_at_1_per_μm_eV": 1.15, "onset_above_band_gap_eV": 0.37, "onset_of_direct_absorption_at_10_per_μm_eV": 1.17, "direct_absorption_at_589_nm_per_μm": 0.17, "efficiency_of_an_ideal_solar_cell_0.5_μm_thick_by_direct_absorption_percent": 14.6}, "structure": {"cell": {"a": 5.526, "c": 14.569}, "sites": [["Bi", "3a", 0, 0, 0], ["Zn", "3a", 0, 0, 0.4994], ["In", "3a", 0, 0, 0.2144], ["In", "3a", 0, 0, 0.7182], ["O", "9b", 0.0053, 0.7015, 0.111], ["O", "9b", 0.0515, 0.3722, 0.2759]], "relaxed_in": "r²SCAN", "starting_structure": "a calculated one from the Alexandria database"}, "ground_state": {"method": "r²SCAN", "program": "dft", "energy_above_hull_meV_per_atom": 97, "magnetic_order": "antiferromagnetic"}, "notes_on_the_results": {"notes": ["Every transition is moved up by 0.68 eV, which makes the least direct gap 1.15 eV, as in HSE06. The band gap in HSE06 is 0.78 eV, and without phonons nothing is absorbed between the two.", "The transition across r²SCAN's least direct gap is weak: its Kane energy 2|p|²/m is 0.61 eV, as a mean over polarisations (0.58 across c and 0.67 along c). The first transition at that point whose mean Kane energy is 1 eV or more lies 3.00 eV higher. But absorption is strong just above that gap, so the transition across the least direct gap doesn't describe the edge.", "The polarisations' onsets lie close together: their spread, from where one reaches 1 per μm to where all do, is 0.04 eV.", "Up to 8 eV, the mean ε₂, smoothed by 0.1 eV, has peaks of 12 at 1.3 eV, 2.4 at 3.2 eV and 4.0 at 4.1 eV.", "Light of 589 nm lies above the direct gap, so the index there is the real part of a complex one, which we haven't tested and which can change fast with the wavelength. The mean index rises by 0.7655 from 656 to 486 nm, for an Abbe number of 1.5, which doesn't count, since the crystal absorbs at or near those wavelengths.", "Sunlight (AM1.5G) offers 55.8 mA/cm² above the band gap of 0.78 eV, of which a film 500 nm thick on a mirror, with no reflection at its front, absorbs 32.8 by direct transitions. With only the radiative loss of a perfect absorber with that gap, a film's efficiency would be 14.6%. With so indirect a gap a real film also absorbs with a phonon's help, as silicon does, and could be far more efficient. That is as uncertain as the absorption near the edge.", "The shift exceeds the gap that it corrects, so the strength of the absorption near the edge is uncertain. Where that absorption is strong, the index is uncertain too, even at long wavelengths. In a magnet one shift for all transitions is crude, and those within an ion's own shell, which colour many such crystals, are missing. If p, d or f levels of Bi form a band edge, spin–orbit coupling mixes them, which can brighten a weak or forbidden transition, though not one that parity forbids.", "The order of its spins splits polarisations that the given structure makes alike, so the spread of the onsets is unsure, and the birefringence may owe something to that order.", "The remaining notes are on the crystal's structure and ground state.", "By the formula's charges, its Bi has a partly filled s shell, so in the real crystal those ions may split into two valences, and have no moments. In our tests the lowest forms of BaBiO₃, SrBiO₃ and BiO₂ had two Bi sites and no moments."]}, "run_times": {"this_property": ["HSE06 single point with band energies (20 atoms, 24 k-points, bands at 5 k-points, spin-polarised): 91 s on 16 vCPUs (AMD EPYC).", "r²SCAN single point with independent-particle optics (20 atoms, 392 k-points, 98-point k-mesh for the optics, 146 bands, k·p interpolation between the k-points, spin-polarised): 2.2 min on 16 vCPUs (AMD EPYC).", "r²SCAN single point with independent-particle optics (20 atoms, 392 k-points, 1 k-point for the optics, 24 empty bands, spin-polarised): 3.8 min on 16 vCPUs (AMD EPYC).", "Together these used 2.0 vCPU-hours."]}}